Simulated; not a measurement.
{"material": "R-3m B₁₃C₂(0001) on Pm-3m NdB₆(111)", "family": "joints between two conductors", "design": {"substrate": "NdB6", "film": "B13C2", "fit": 1}, "method": "One abrupt interface between two stoichiometric slabs in vacuum, at 0 K, with the film strained to the substrate. Indices are on the axes of each space group's standard setting. Each crystal was relaxed beforehand in r²SCAN+rVV10 in VASP. The learned potential PET-MAD ranked its faces and endings, and with D3 chose the arrangement, and but for magnetic metals and some other magnets set the film's thinning and inner displacements and each slab's far face, which DFT holds as they are. r²SCAN+rVV10 in our DFT code (PAW, 480 eV, dipole correction) relaxed up to 6 Å on each side of the interface, and the same atoms of each slab alone, for up to three pairs of endings. The values are those of the pair with the highest work of separation less the cost of its two cuts, which is the potential's less what the bare slabs gain in DFT.", "check_against_measurements": {"summary": "The works were compared with published values for 30 pairs. The 6 pairs of solid elements, whose values rest on estimated surface energies, were 0.27 J/m² off (root mean square), but the 24 of a metal on a carbide, nitride or boride, mostly measured as liquid drops and then raised by 28% (the median by which the solid metals' calculated surface energies exceed their liquids' measured surface tensions), were 1.3 J/m² too high on average, and their differences hardly beat predicting none (1.15 against 1.26 J/m²). The work functions of 41 faces, nearly all of elements, were 0.31 eV off, and 0.11 eV too low on average. Works between other compounds, and the distance, are unchecked. About a fifth of the library was added after this comparison: most of its magnets, ordered alloys and semimetals, every crystal of over 24 atoms, and those with Pr, Nd or a noble gas.", "properties": {"work of separation": {"bar": "missed, with an error in a change of 1.18 J/m², against a bar of 0.45 and 1.44 for predicting no change", "least_change_taken_as_resolved": "1.45 J/m²"}, "contact potential": {"bar": "missed, with an error in a change of 0.41 eV, against a bar of 0.30 and 0.82 for predicting no change", "least_change_taken_as_resolved": "0.45 eV"}}}, "warnings": ["The 4f electrons of Nd are held in the core, as for a trivalent atom, by pslibrary's PAW files with an added f projector that was set by agreement with VASP.", "Nothing tests how far the two crystals would react in time, or whether this interface could be grown. Other faces, endings or oxygen contents can give very different values."], "caution": "Some of these results are doubtful; see the notes after them.", "substrate": {"formula": "NdB6", "space_group": "Pm-3m", "lattice_lengths_A": [4.124, 4.124, 4.124], "face": "(111)", "cells_in_the_ending": 1, "outer_planes_before_relaxing": "B₃, Nd at 0.5 Å, B₃ at 1.0 Å, B₃ at 2.4 Å", "on_the_relaxed_bare_face": "each element's outermost atom lies at a depth of 0.0 Å for B and 0.5 Å for Nd", "bare_work_function_eV": 4.11}, "film": {"formula": "B13C2", "space_group": "R-3m", "lattice_lengths_A": [5.644, 5.644, 12.078], "face": "(0001)", "cells_in_the_ending": 1, "outer_planes_before_relaxing": "B₃, B at 0.6 Å, B₃ at 1.3 Å, B₃C at 2.3 Å", "on_the_relaxed_bare_face": "each element's outermost atom lies at a depth of 0.0 Å for B and 1.7 Å for C", "note": "The lattice lengths are the unstrained crystal's, and the bare levels the strained film's.", "bare_work_function_eV": 5.48}, "fit": "1 cell of B₁₃C₂(0001) on 1 of NdB₆(111), with [1-210] along [10-1], in 29.5 Å² and 80 atoms; the film is strained by +3.3% and +3.3% in the plane and −1.1% along its normal", "values": {"work_of_separation_J_per_m2": 3.76, "shortest_distance_across_A": 1.72, "contact_potential_eV": 1.37}, "standard_errors": {"work_of_separation_J_per_m2": 0.19, "contact_potential_eV": 0.14}, "definitions": {"work_of_separation_J_per_m2": "The energy to part the interface into two relaxed slabs, with the film still strained.", "shortest_distance_across_A": "The shortest distance between an atom of the substrate and one of the film.", "contact_potential_eV": "The film's work function less the substrate's, on the bare faces that join.", "standard_errors": "Rough allowances for tied endings, a field in a slab, charge in r²SCAN's bands or a semimetal's gap on the k-mesh. They aren't statistical, and leave out the method's own error."}, "search": ["the learned potential PET-MAD, with D3's dispersion, relaxed 48 placings of 3 pairs of endings, and has a work of separation of 3.56 J/m² for this one", "NdB₆ ends, before relaxing and in one cell of its face, in B₃, Nd at 0.5 Å, B₃ at 1.0 Å, B₃ at 2.4 Å", "B₁₃C₂ ends, before relaxing and in one cell of its face, in B₃, B at 0.6 Å, B₃ at 1.3 Å, B₃C at 2.3 Å", "the potential has no spin, and was given La in place of Nd"], "other_endings": ["in the same DFT with B₁₃C₂ ending in B, B₃ at 0.6 Å, B₃C at 1.6 Å, B₃C at 2.4 Å, which ranks 0.32 J/m² behind: contact potential +1.10 eV and work of separation 3.39 J/m², with a bare work function of 5.21 eV for B₁₃C₂ and B–B nearest across (its joined cell's furthest atom, of B, moved 1.20 Å; less sure, for a rearranged joined cell and a rearranged bare slab)", "in the same DFT with B₁₃C₂ ending in B₃, B₃C at 1.0 Å, B₃C at 1.7 Å, B₃ at 2.7 Å, which ranks 1.09 J/m² behind: contact potential +0.90 eV and work of separation 2.63 J/m², with a bare work function of 5.01 eV for B₁₃C₂ and B–B nearest across (its joined cell's furthest atom, of Nd, moved 0.15 Å)", "another pair of endings ties with the first, in this ranking or in the potential's alone, so its values could have come first"], "bonding": "shortest distance across 1.72 Å (B–B, the film's atom first); contacts within 1.17 times their covalent radii and 0.7 Å of both atoms' shortest: B–B 20.4 per nm² at 1.72–1.82 Å, B–Nd 10.2 per nm² at 3.11–3.22 Å", "structure": {"cell_A": [[5.833, 0.0, 0.0], [-2.916, 5.051, 0.0], [0.0, 0.0, 35.84]], "symbols": "B B B Nd B B B B B B Nd B B B B B B Nd B B B B B B Nd B B B B B B Nd B B B C B B B B B B C B B B B B B B C B B B B B B C B B B B B B B C B B B B B B C B B B B B B B", "substrate_atoms": 35, "positions_from_the_learned_potential_A": [[5.03, 0.46, 6.59], [2.92, 4.12, 6.59], [0.81, 0.46, 6.58], [-0.01, 3.37, 7.0], [3.78, 1.19, 7.33], [2.92, 2.67, 7.32], [2.06, 1.19, 7.33], [2.05, 2.19, 8.81], [2.92, 0.69, 8.81], [3.78, 2.18, 8.81], [2.92, 5.05, 9.36], [0.88, 2.86, 9.79], [-0.0, 4.38, 9.79], [-0.88, 2.86, 9.79], [-0.87, 3.87, 11.23], [0.0, 2.36, 11.23], [0.87, 3.87, 11.23], [2.92, 1.68, 11.75], [-2.04, 4.55, 12.22], [-0.0, 1.01, 12.22], [2.04, 4.55, 12.22], [4.96, 0.51, 13.66], [2.91, 4.05, 13.65], [0.87, 0.5, 13.65], [0.0, 3.35, 14.22], [3.8, 1.18, 14.63], [2.91, 2.69, 14.62], [2.04, 1.17, 14.62], [2.03, 2.19, 16.05], [2.92, 0.69, 16.07], [3.76, 2.2, 16.07], [2.88, 5.03, 16.74], [0.85, 2.84, 17.03], [0.0, 4.38, 17.03], [-0.89, 2.87, 17.06], [2.9, 1.39, 29.26], [4.2, 2.14, 28.97], [1.59, 2.14, 28.96], [-0.02, 4.94, 28.96], [1.46, 3.92, 28.54], [-1.5, 3.92, 28.54], [-0.02, 1.36, 28.55], [2.9, 4.75, 28.5], [-0.92, 2.55, 27.5], [0.87, 2.55, 27.5], [-0.02, 4.1, 27.5], [2.88, 4.76, 27.05], [3.79, 1.91, 26.29], [1.98, 1.91, 26.29], [2.89, 0.34, 26.29], [2.89, 4.75, 25.59], [1.4, 0.52, 25.26], [4.39, 0.53, 25.26], [2.88, 3.11, 25.26], [4.38, 2.25, 24.65], [1.39, 2.24, 24.65], [-0.02, 4.71, 24.65], [-0.03, 3.07, 24.39], [1.96, 0.86, 23.6], [3.81, 0.84, 23.6], [2.9, 2.45, 23.59], [-0.02, 3.07, 22.96], [0.89, 0.24, 22.34], [4.88, 0.24, 22.31], [2.89, 3.65, 22.28], [-0.02, 3.1, 21.53], [1.44, 3.9, 21.24], [-1.47, 3.88, 21.3], [-0.04, 1.47, 21.27], [1.44, 0.62, 20.7], [4.33, 0.58, 20.63], [2.91, 3.03, 20.54], [2.89, 1.37, 20.19], [2.03, 4.32, 19.58], [-2.01, 4.35, 19.62], [-0.04, 0.89, 19.58], [2.6, 0.25, 19.26], [0.91, 3.75, 18.48], [-0.85, 3.83, 18.5], [-0.0, 2.25, 18.44]], "relaxed_positions_A": [[5.03, 0.46, 6.59], [2.92, 4.12, 6.59], [0.81, 0.46, 6.58], [-0.01, 3.37, 7.0], [3.78, 1.19, 7.33], [2.92, 2.67, 7.32], [2.06, 1.19, 7.33], [2.05, 2.19, 8.81], [2.92, 0.69, 8.81], [3.78, 2.18, 8.81], [2.92, 5.05, 9.36], [0.88, 2.86, 9.79], [-0.0, 4.38, 9.79], [-0.88, 2.86, 9.79], [-0.87, 3.87, 11.23], [0.0, 2.36, 11.23], [0.87, 3.87, 11.23], [2.92, 1.68, 11.75], [-2.04, 4.54, 12.2], [0.0, 1.01, 12.19], [2.04, 4.55, 12.2], [4.97, 0.51, 13.63], [2.91, 4.04, 13.63], [0.89, 0.5, 13.62], [0.0, 3.36, 14.14], [3.81, 1.19, 14.59], [2.91, 2.69, 14.59], [2.05, 1.17, 14.57], [2.03, 2.15, 16.01], [2.93, 0.66, 16.01], [3.77, 2.19, 16.04], [2.87, 5.05, 16.56], [0.87, 2.81, 16.98], [0.03, 4.33, 16.92], [-0.9, 2.87, 17.02], [2.9, 1.46, 29.21], [4.21, 2.21, 28.92], [1.6, 2.21, 28.91], [-0.01, 5.01, 28.91], [1.47, 3.99, 28.5], [-1.5, 4.0, 28.5], [-0.01, 1.43, 28.5], [2.91, 4.82, 28.45], [-0.91, 2.62, 27.46], [0.88, 2.62, 27.46], [-0.01, 4.17, 27.46], [2.89, 4.83, 27.0], [3.8, 1.98, 26.25], [1.99, 1.98, 26.25], [2.9, 0.41, 26.25], [2.9, 4.82, 25.54], [1.41, 0.59, 25.21], [4.4, 0.6, 25.21], [2.89, 3.18, 25.21], [4.39, 2.32, 24.6], [1.4, 2.31, 24.6], [-0.01, 4.78, 24.6], [-0.02, 3.14, 24.35], [1.97, 0.93, 23.55], [3.82, 0.91, 23.55], [2.91, 2.52, 23.55], [-0.02, 3.14, 22.92], [0.9, 0.3, 22.31], [4.88, 0.33, 22.27], [2.89, 3.72, 22.25], [-0.0, 3.18, 21.47], [1.44, 3.98, 21.18], [-1.46, 3.96, 21.26], [-0.04, 1.54, 21.23], [1.44, 0.68, 20.69], [4.34, 0.66, 20.57], [2.92, 3.09, 20.51], [2.92, 1.44, 20.14], [2.06, 4.39, 19.5], [-1.99, 4.42, 19.57], [-0.03, 0.95, 19.53], [2.39, 0.38, 19.23], [0.95, 3.79, 18.4], [-0.79, 3.88, 18.43], [0.02, 2.29, 18.41]], "largest_force_eV_per_A": 0.054}, "notes_on_the_results": {"warnings": ["The joined cell has rearranged, moving an atom of B in B₁₃C₂ by 1.2 Å, and another search could end elsewhere."]}, "run_times": ["structure search with the learned potential PET-MAD and D3 (80 atoms): 311 s on 16 vCPUs (AMD EPYC).", "r²SCAN+rVV10 relaxation of a slab in our DFT code, 7 runs (35 to 80 atoms): 52 to 158 s each on 16 vCPUs (AMD EPYC, Intel Xeon).", "r²SCAN+rVV10 single point of a slab in our DFT code, 7 runs (35 to 80 atoms): 13 to 51 s each on 16 vCPUs (AMD EPYC, Intel Xeon)."]}